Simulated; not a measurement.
{"material": "amorphous Ba₀.₈Nb₀.₂O₁.₃ on Si", "family": "amorphous insulators on silicon, germanium and other cubic channels", "design": {"channel": "Si", "host": "Ba", "guest": "Nb", "share": 0.2, "nitrogen": 0}, "what": "one periodic stack of amorphous Ba₀.₈Nb₀.₂O₁.₃ and Si(001), with two interfaces", "formula": "Ba32Nb8O68Si88", "method": "A stack is periodic, with two abrupt interfaces on Si(001), and has no native oxide, interlayer, hydrogen or fixed charge. The insulator has just enough extra anions to take the electrons of the faces' cut bonds. The insulator was melted and quenched between the faces by the learned potential PET-MAD, with every mass set to 25 u, under restraints that keep the channel whole, its back bonds free of anions, the anions apart and the film unpolarised. Then r²SCAN relaxed it for up to about eight steps at one k-point, with the channel's inner planes held, and lined up the two sides by the potentials at their atoms. The insulator's edges are medians over 6 cells of the glass alone, which PET-MAD quenched and r²SCAN relaxed. They are from PBE0 with 1/ε∞ of exact exchange, in one snapshot of PET-MAD's zero-point and 300 K vibrations. The channel's edges are HSE06's at r²SCAN's lattice, with the valence edge raised as spin–orbit coupling raises r²SCAN's. The code is our DFT code, but for the channel's lattice and spin–orbit shift and the glass's ε∞, which are VASP's.", "check_against_measurements": {"summary": "This method failed its check, against internal photoemission from one group on 12 channels and photoemission from seven groups on silicon. Between channels, a change in the insulator's conduction edge over the channel's valence edge was 0.68 eV off (root mean square), where 0.5 was allowed and predicting no change gives 0.70. A change of insulator was 0.69 eV off for electrons, against 0.64, and 0.87 for holes, against 0.92. Without silica, both were about twice as far off as predicting no change. Against internal photoemission, the conduction edges of insulators other than silica lay 0.5 eV too low on silicon, on average, and 0.5 eV too high on germanium. Barriers for holes were 0.7 eV too high on average, and Al₂O₃'s and HfO₂'s on silicon 0.9 to 2.3 eV too high. Nine of the alloy channels weren't compared, SiGe among them. The channel's gap, which the barrier for electrons subtracts, is unchecked, as are the density, the permittivity and the bonds.", "properties": {}}, "caveats": ["The potential feels no long-range field, and it sets where the ions near the interface end up, and so the interface's dipole. Melting eight pairs again in r²SCAN moved their mean barriers by up to 0.7 eV, and the standard errors leave that out.", "A stack has a gap if r²SCAN gives it over 0.3 eV at its one k-point. The others are averaged in, and the mean is unsound if they are the majority.", "By our own rule, a cell is partly crystallised if its cations' strongest Bragg peak is over half a perfect crystal's. Glassy ones have 0.15 to 0.4 of it, and some lie between.", "The hybrid's gaps of these glasses can miss those of real films by about 2 eV either way. Silica's is 9.9 eV against a measured 8.9 (Afanas'ev and Stesmans, 2000)."], "this_stack": {"electron_barrier_ev": 1.854, "hole_barrier_ev": 1.64, "r2scan_gap_at_one_k_point_ev": 0.071}, "mean_of_all_stacks": {"electron_barrier_ev": 1.094, "hole_barrier_ev": 2.401, "percent_with_a_gap": 80.0}, "partly_crystallised": false, "strongest_bragg_peak_of_the_cations": 0.331, "mean_atom_of_the_channel_faces": {"bonds_to_insulator_anions": 1.875, "bonds_to_insulator_cations": 0.0, "bonds_along_the_face": 0.125, "share_with_under_four_bonds": 0.0}, "largest_force_left_ev_angstrom": 0.38, "quench_ps": 13.8, "structure_from_learned_potential": {"lattice_angstrom": [[10.88, 0.0, 0.0], [0.0, 10.88, 0.0], [0.0, 0.0, 35.286]], "sites_fractional": [["Si", 0.9795, 0.9861, 0.3853], ["Si", 0.2682, 0.2716, 0.3851], ["Si", 0.0244, 0.5185, 0.3933], ["Si", 0.2258, 0.7363, 0.391], ["Si", 0.5202, 0.0125, 0.3873], ["Si", 0.7227, 0.234, 0.3872], ["Si", 0.4761, 0.4816, 0.3882], ["Si", 0.7716, 0.7746, 0.3892], ["Si", 0.1237, 0.3813, 0.3491], ["Si", 0.3749, 0.1214, 0.3493], ["Si", 0.1228, 0.8739, 0.3484], ["Si", 0.3688, 0.6272, 0.3506], ["Si", 0.6179, 0.3757, 0.3483], ["Si", 0.8697, 0.1289, 0.3484], ["Si", 0.6283, 0.8739, 0.3482], ["Si", 0.8752, 0.6214, 0.352], ["Si", 0.9998, 0.2518, 0.3101], ["Si", 0.2483, 0.999, 0.3097], ["Si", 0.998, 0.7465, 0.3099], ["Si", 0.2501, 0.5023, 0.3091], ["Si", 0.4974, 0.2481, 0.3089], ["Si", 0.7498, 0.0008, 0.3085], ["Si", 0.4987, 0.7483, 0.3104], ["Si", 0.7495, 0.5007, 0.3107], ["Si", 0.125, 0.125, 0.2698], ["Si", 0.375, 0.375, 0.2698], ["Si", 0.125, 0.625, 0.2698], ["Si", 0.375, 0.875, 0.2698], ["Si", 0.625, 0.125, 0.2698], ["Si", 0.875, 0.375, 0.2698], ["Si", 0.625, 0.625, 0.2698], ["Si", 0.875, 0.875, 0.2698], ["Si", 0.0, 0.0, 0.2312], ["Si", 0.25, 0.25, 0.2312], ["Si", 0.0, 0.5, 0.2312], ["Si", 0.25, 0.75, 0.2312], ["Si", 0.5, 0.0, 0.2312], ["Si", 0.75, 0.25, 0.2312], ["Si", 0.5, 0.5, 0.2312], ["Si", 0.75, 0.75, 0.2312], ["Si", 0.125, 0.375, 0.1927], ["Si", 0.375, 0.125, 0.1927], ["Si", 0.125, 0.875, 0.1927], ["Si", 0.375, 0.625, 0.1927], ["Si", 0.625, 0.375, 0.1927], ["Si", 0.875, 0.125, 0.1927], ["Si", 0.625, 0.875, 0.1927], ["Si", 0.875, 0.625, 0.1927], ["Si", 0.0, 0.25, 0.1542], ["Si", 0.25, 0.0, 0.1542], ["Si", 0.0, 0.75, 0.1542], ["Si", 0.25, 0.5, 0.1542], ["Si", 0.5, 0.25, 0.1542], ["Si", 0.75, 0.0, 0.1542], ["Si", 0.5, 0.75, 0.1542], ["Si", 0.75, 0.5, 0.1542], ["Si", 0.125, 0.125, 0.1156], ["Si", 0.375, 0.375, 0.1156], ["Si", 0.125, 0.625, 0.1156], ["Si", 0.375, 0.875, 0.1156], ["Si", 0.625, 0.125, 0.1156], ["Si", 0.875, 0.375, 0.1156], ["Si", 0.625, 0.625, 0.1156], ["Si", 0.875, 0.875, 0.1156], ["Si", 0.9984, 0.0007, 0.078], ["Si", 0.2498, 0.2513, 0.0775], ["Si", 0.0016, 0.4968, 0.0761], ["Si", 0.2497, 0.7514, 0.0762], ["Si", 0.4979, 0.001, 0.0764], ["Si", 0.7522, 0.2493, 0.0761], ["Si", 0.499, 0.5007, 0.0783], ["Si", 0.7498, 0.7506, 0.0785], ["Si", 0.1254, 0.3696, 0.0367], ["Si", 0.3723, 0.1277, 0.0382], ["Si", 0.1233, 0.8802, 0.0387], ["Si", 0.3776, 0.6249, 0.0389], ["Si", 0.6234, 0.3772, 0.0401], ["Si", 0.8798, 0.1243, 0.0375], ["Si", 0.6268, 0.875, 0.0399], ["Si", 0.872, 0.6241, 0.0404], ["Si", 0.0429, 0.2032, 0.9991], ["Si", 0.2091, 0.0434, 0.0017], ["Si", 0.9771, 0.7675, 0.0026], ["Si", 0.2735, 0.4793, 0.0002], ["Si", 0.4843, 0.271, 0.0007], ["Si", 0.7685, 0.9794, 0.0005], ["Si", 0.5239, 0.7322, 0.0009], ["Si", 0.7288, 0.5189, 0.0013], ["O", 0.7899, 0.4539, 0.9659], ["Nb", 0.2993, 0.351, 0.4655], ["O", 0.6275, 0.6264, 0.9895], ["O", 0.3769, 0.8221, 0.8018], ["O", 0.1833, 0.2997, 0.5], ["O", 0.2098, 0.6196, 0.6869], ["O", 0.0081, 0.2296, 0.9554], ["Ba", 0.2766, 0.0627, 0.7998], ["Ba", 0.8188, 0.8899, 0.6526], ["O", 0.6705, 0.9212, 0.528], ["Ba", 0.6488, 0.2101, 0.6334], ["Nb", 0.1206, 0.6875, 0.642], ["Ba", 0.0934, 0.461, 0.7181], ["O", 0.8699, 0.8691, 0.9919], ["O", 0.4371, 0.2953, 0.4893], ["O", 0.6643, 0.11, 0.872], ["O", 0.0152, 0.6714, 0.7458], ["O", 0.037, 0.6601, 0.5111], ["O", 0.626, 0.5878, 0.5186], ["O", 0.1728, 0.4845, 0.5552], ["O", 0.9115, 0.6286, 0.8819], ["Ba", 0.2221, 0.1189, 0.6798], ["O", 0.1231, 0.8476, 0.6666], ["Ba", 0.7903, 0.722, 0.5534], ["O", 0.3786, 0.3751, 0.9909], ["O", 0.5992, 0.379, 0.8611], ["O", 0.7978, 0.3812, 0.6075], ["Nb", 0.9254, 0.8045, 0.7607], ["Ba", 0.3538, 0.2286, 0.5632], ["O", 0.8116, 0.8671, 0.7266], ["Ba", 0.7581, 0.2427, 0.9276], ["O", 0.2836, 0.3264, 0.7023], ["Nb", 0.0932, 0.5022, 0.5103], ["O", 0.8819, 0.8754, 0.3995], ["O", 0.4589, 0.4036, 0.5903], ["O", 0.8993, 0.3325, 0.8692], ["O", 0.6813, 0.7302, 0.619], ["Ba", 0.4996, 0.2503, 0.7346], ["Nb", 0.0437, 0.342, 0.8414], ["Ba", 0.0347, 0.8335, 0.4634], ["Ba", 0.4026, 0.5804, 0.5538], ["O", 0.4898, 0.9633, 0.4291], ["O", 0.042, 0.9162, 0.7787], ["O", 0.9899, 0.4649, 0.4348], ["O", 0.7212, 0.021, 0.9599], ["O", 0.3523, 0.0364, 0.7339], ["O", 0.261, 0.6883, 0.6108], ["Nb", 0.7732, 0.0451, 0.5462], ["Ba", 0.4932, 0.7446, 0.4568], ["O", 0.6012, 0.3863, 0.6835], ["O", 0.9235, 0.9508, 0.5296], ["Ba", 0.1325, 0.0919, 0.8997], ["O", 0.6759, 0.1953, 0.7995], ["O", 0.9831, 0.7493, 0.6115], ["O", 0.4612, 0.7534, 0.6951], ["Ba", 0.0036, 0.4873, 0.9327], ["Nb", 0.4047, 0.7916, 0.853], ["Ba", 0.975, 0.2275, 0.4617], ["Ba", 0.0661, 0.7435, 0.8438], ["O", 0.5292, 0.5317, 0.4274], ["O", 0.9785, 0.9323, 0.8795], ["O", 0.6182, 0.1433, 0.5623], ["O", 0.0216, 0.5299, 0.6501], ["Ba", 0.5649, 0.9061, 0.733], ["O", 0.1157, 0.636, 0.4022], ["O", 0.0247, 0.7127, 0.9636], ["Ba", 0.6896, 0.3716, 0.5465], ["O", 0.2464, 0.004, 0.9592], ["O", 0.33, 0.6513, 0.8732], ["O", 0.3699, 0.3768, 0.404], ["O", 0.562, 0.8119, 0.8713], ["O", 0.7994, 0.173, 0.5108], ["Ba", 0.2491, 0.7636, 0.9402], ["O", 0.8444, 0.7624, 0.8055], ["O", 0.2674, 0.7879, 0.4314], ["O", 0.232, 0.5301, 0.9599], ["Ba", 0.4048, 0.4982, 0.6625], ["O", 0.3062, 0.9094, 0.8776], ["Ba", 0.3871, 0.4113, 0.8993], ["O", 0.2633, 0.5152, 0.4789], ["Ba", 0.2543, 0.7956, 0.7285], ["O", 0.4654, 0.7972, 0.9651], ["O", 0.7585, 0.2804, 0.4293], ["Ba", 0.7492, 0.5123, 0.4544], ["O", 0.6201, 0.1251, 0.3968], ["Ba", 0.4854, 0.8406, 0.6323], ["Ba", 0.5988, 0.1214, 0.4726], ["O", 0.072, 0.1806, 0.8258], ["O", 0.4226, 0.1876, 0.8774], ["Ba", 0.7827, 0.5275, 0.8336], ["O", 0.186, 0.1535, 0.6076], ["O", 0.9488, 0.4172, 0.5193], ["O", 0.7229, 0.7318, 0.4301], ["O", 0.606, 0.0047, 0.6691], ["Ba", 0.0699, 0.956, 0.5846], ["Ba", 0.7648, 0.5408, 0.6553], ["Ba", 0.8073, 0.8192, 0.9102], ["O", 0.0309, 0.0354, 0.425], ["Ba", 0.0209, 0.3541, 0.5978], ["O", 0.0136, 0.4587, 0.8048], ["Ba", 0.8477, 0.0575, 0.8242], ["Ba", 0.4985, 0.0199, 0.9217], ["O", 0.8418, 0.0503, 0.5971], ["Nb", 0.5621, 0.2237, 0.8404], ["O", 0.5406, 0.2274, 0.9617], ["O", 0.4315, 0.2358, 0.8037], ["O", 0.1579, 0.3808, 0.8787], ["O", 0.2173, 0.24, 0.4281]]}, "structure_after_r2scan": {"lattice_angstrom": [[10.88, 0.0, 0.0], [0.0, 10.88, 0.0], [0.0, 0.0, 35.286]], "sites_fractional": [["Si", 0.9855, 0.9891, 0.3822], ["Si", 0.2792, 0.2727, 0.3854], ["Si", 0.0313, 0.5205, 0.3936], ["Si", 0.2376, 0.733, 0.3907], ["Si", 0.5265, 0.0127, 0.3856], ["Si", 0.7319, 0.2339, 0.3852], ["Si", 0.4847, 0.4832, 0.3867], ["Si", 0.7777, 0.7718, 0.3869], ["Si", 0.1288, 0.3795, 0.3501], ["Si", 0.3783, 0.1212, 0.3485], ["Si", 0.1322, 0.8731, 0.3478], ["Si", 0.3727, 0.6243, 0.3482], ["Si", 0.6246, 0.3767, 0.3465], ["Si", 0.8751, 0.1306, 0.3453], ["Si", 0.6295, 0.8701, 0.3469], ["Si", 0.8811, 0.6182, 0.3509], ["Si", 0.004, 0.2553, 0.3094], ["Si", 0.2511, 0.0005, 0.3092], ["Si", 0.0018, 0.7478, 0.3103], ["Si", 0.2499, 0.5013, 0.3092], ["Si", 0.4998, 0.2491, 0.3089], ["Si", 0.7504, 0.0001, 0.3084], ["Si", 0.4992, 0.7483, 0.3095], ["Si", 0.7528, 0.5021, 0.3099], ["Si", 0.125, 0.125, 0.2698], ["Si", 0.375, 0.375, 0.2698], ["Si", 0.125, 0.625, 0.2698], ["Si", 0.375, 0.875, 0.2698], ["Si", 0.625, 0.125, 0.2698], ["Si", 0.875, 0.375, 0.2698], ["Si", 0.625, 0.625, 0.2698], ["Si", 0.875, 0.875, 0.2698], ["Si", 0.0, 0.0, 0.2312], ["Si", 0.25, 0.25, 0.2312], ["Si", 0.0, 0.5, 0.2312], ["Si", 0.25, 0.75, 0.2312], ["Si", 0.5, 0.0, 0.2312], ["Si", 0.75, 0.25, 0.2312], ["Si", 0.5, 0.5, 0.2312], ["Si", 0.75, 0.75, 0.2312], ["Si", 0.125, 0.375, 0.1927], ["Si", 0.375, 0.125, 0.1927], ["Si", 0.125, 0.875, 0.1927], ["Si", 0.375, 0.625, 0.1927], ["Si", 0.625, 0.375, 0.1927], ["Si", 0.875, 0.125, 0.1927], ["Si", 0.625, 0.875, 0.1927], ["Si", 0.875, 0.625, 0.1927], ["Si", 0.0, 0.25, 0.1542], ["Si", 0.25, 0.0, 0.1542], ["Si", 0.0, 0.75, 0.1542], ["Si", 0.25, 0.5, 0.1542], ["Si", 0.5, 0.25, 0.1542], ["Si", 0.75, 0.0, 0.1542], ["Si", 0.5, 0.75, 0.1542], ["Si", 0.75, 0.5, 0.1542], ["Si", 0.125, 0.125, 0.1156], ["Si", 0.375, 0.375, 0.1156], ["Si", 0.125, 0.625, 0.1156], ["Si", 0.375, 0.875, 0.1156], ["Si", 0.625, 0.125, 0.1156], ["Si", 0.875, 0.375, 0.1156], ["Si", 0.625, 0.625, 0.1156], ["Si", 0.875, 0.875, 0.1156], ["Si", 0.9986, 0.9997, 0.0775], ["Si", 0.2511, 0.2511, 0.0769], ["Si", 0.0016, 0.4969, 0.0758], ["Si", 0.2502, 0.751, 0.0759], ["Si", 0.4981, 0.001, 0.0761], ["Si", 0.7518, 0.2499, 0.0757], ["Si", 0.4999, 0.4998, 0.0774], ["Si", 0.7508, 0.7496, 0.078], ["Si", 0.1256, 0.3696, 0.0359], ["Si", 0.3738, 0.1275, 0.0369], ["Si", 0.1241, 0.8796, 0.0378], ["Si", 0.378, 0.6251, 0.0379], ["Si", 0.6244, 0.3766, 0.0383], ["Si", 0.8798, 0.1245, 0.0369], ["Si", 0.6277, 0.8754, 0.0396], ["Si", 0.8731, 0.6235, 0.0391], ["Si", 0.0433, 0.2026, 0.9988], ["Si", 0.2089, 0.0441, 0.0012], ["Si", 0.9776, 0.768, 0.0012], ["Si", 0.2737, 0.4793, 0.9991], ["Si", 0.484, 0.272, 0.9983], ["Si", 0.7692, 0.9794, 0.9999], ["Si", 0.5261, 0.7329, 0.0002], ["Si", 0.7291, 0.52, 0.9994], ["O", 0.7872, 0.4571, 0.9628], ["Nb", 0.2918, 0.3271, 0.471], ["O", 0.6295, 0.6288, 0.9875], ["O", 0.4042, 0.8185, 0.8028], ["O", 0.197, 0.26, 0.5073], ["O", 0.237, 0.6205, 0.6881], ["O", 0.0083, 0.2287, 0.9546], ["Ba", 0.2874, 0.0591, 0.8037], ["Ba", 0.8358, 0.8616, 0.6587], ["O", 0.6935, 0.9246, 0.5175], ["Ba", 0.685, 0.1835, 0.6391], ["Nb", 0.1494, 0.6856, 0.6428], ["Ba", 0.1144, 0.4627, 0.7192], ["O", 0.8704, 0.8696, 0.99], ["O", 0.4456, 0.3003, 0.4901], ["O", 0.6609, 0.1136, 0.8723], ["O", 0.9786, 0.6709, 0.7258], ["O", 0.9853, 0.662, 0.5011], ["O", 0.6334, 0.5928, 0.5178], ["O", 0.1516, 0.5181, 0.5452], ["O", 0.9095, 0.624, 0.8817], ["Ba", 0.231, 0.1057, 0.6803], ["O", 0.172, 0.851, 0.6629], ["Ba", 0.7889, 0.7188, 0.5593], ["O", 0.3782, 0.3758, 0.9888], ["O", 0.595, 0.371, 0.8592], ["O", 0.828, 0.3647, 0.6092], ["Nb", 0.9407, 0.7965, 0.7587], ["Ba", 0.3767, 0.1977, 0.5661], ["O", 0.8427, 0.9111, 0.7342], ["Ba", 0.7566, 0.2418, 0.9268], ["O", 0.2921, 0.3205, 0.6977], ["Nb", 0.0677, 0.5159, 0.5008], ["O", 0.8815, 0.8814, 0.3921], ["O", 0.4563, 0.3939, 0.5865], ["O", 0.8946, 0.3177, 0.8619], ["O", 0.6979, 0.7014, 0.6233], ["Ba", 0.4972, 0.249, 0.7374], ["Nb", 0.0461, 0.3337, 0.8381], ["Ba", 0.9723, 0.8566, 0.4663], ["Ba", 0.3916, 0.5678, 0.5509], ["O", 0.4995, 0.9665, 0.4277], ["O", 0.0845, 0.8662, 0.7786], ["O", 0.9987, 0.4714, 0.4359], ["O", 0.7199, 0.0213, 0.9592], ["O", 0.3682, 0.0348, 0.7349], ["O", 0.285, 0.6659, 0.6101], ["Nb", 0.773, 0.047, 0.5447], ["Ba", 0.5194, 0.7503, 0.4592], ["O", 0.6192, 0.3653, 0.6804], ["O", 0.9446, 0.0047, 0.5217], ["Ba", 0.1282, 0.0924, 0.9], ["O", 0.6429, 0.1552, 0.7962], ["O", 0.011, 0.7503, 0.6125], ["O", 0.4982, 0.749, 0.7049], ["Ba", 0.005, 0.484, 0.9327], ["Nb", 0.4114, 0.7846, 0.8544], ["Ba", 0.9736, 0.2062, 0.4719], ["Ba", 0.0687, 0.7483, 0.8471], ["O", 0.5453, 0.5421, 0.4233], ["O", 0.9687, 0.9351, 0.8782], ["O", 0.6271, 0.1286, 0.5664], ["O", 0.0532, 0.5281, 0.6487], ["Ba", 0.5917, 0.9191, 0.7411], ["O", 0.1188, 0.642, 0.3996], ["O", 0.0235, 0.7147, 0.9613], ["Ba", 0.687, 0.3741, 0.5544], ["O", 0.2454, 0.0062, 0.958], ["O", 0.3362, 0.6403, 0.8717], ["O", 0.3841, 0.3749, 0.4003], ["O", 0.565, 0.8083, 0.8747], ["O", 0.7808, 0.1904, 0.512], ["Ba", 0.2512, 0.7632, 0.9418], ["O", 0.8586, 0.7401, 0.8013], ["O", 0.2978, 0.7757, 0.4291], ["O", 0.2317, 0.5288, 0.9581], ["Ba", 0.419, 0.4773, 0.6605], ["O", 0.3025, 0.8997, 0.876], ["Ba", 0.3804, 0.4087, 0.8985], ["O", 0.239, 0.4901, 0.4737], ["Ba", 0.2865, 0.7928, 0.7327], ["O", 0.4681, 0.7991, 0.9642], ["O", 0.7704, 0.2761, 0.4272], ["Ba", 0.7566, 0.5087, 0.4586], ["O", 0.6276, 0.1256, 0.3923], ["Ba", 0.4979, 0.8182, 0.6425], ["Ba", 0.6024, 0.1336, 0.4695], ["O", 0.075, 0.1748, 0.8205], ["O", 0.4126, 0.1672, 0.8721], ["Ba", 0.7833, 0.526, 0.8339], ["O", 0.1953, 0.1477, 0.6069], ["O", 0.9431, 0.4105, 0.5128], ["O", 0.745, 0.7343, 0.4298], ["O", 0.6352, 0.9831, 0.6708], ["Ba", 0.0752, 0.9591, 0.5846], ["Ba", 0.7889, 0.5195, 0.6611], ["Ba", 0.8047, 0.8112, 0.9134], ["O", 0.0289, 0.0387, 0.4224], ["Ba", 0.0536, 0.3652, 0.5963], ["O", 0.0267, 0.4539, 0.8017], ["Ba", 0.8397, 0.0616, 0.8267], ["Ba", 0.4965, 0.0161, 0.9229], ["O", 0.8391, 0.0026, 0.5934], ["Nb", 0.55, 0.2169, 0.8399], ["O", 0.5351, 0.2312, 0.9579], ["O", 0.4199, 0.2576, 0.8035], ["O", 0.1535, 0.3645, 0.8781], ["O", 0.2301, 0.2321, 0.4277]]}, "definitions": "The barrier for holes is the channel's valence edge less the insulator's, and that for electrons is the insulator's conduction edge less the channel's. By our own rule, the glass's valence edge passes over one filled level for every 20 anions, which in oxides usually puts it 0.2 to 0.7 eV under the highest, and with nitrogen can put it further. Its conduction edge passes over up to as many empty levels that are spread over fewer than ten atoms.", "run_times": ["r²SCAN and HSE06 on the channel's crystal in our DFT code (8 atoms): 26 s on 16 vCPUs (Intel Xeon).", "melt, quench and vibrations of the glass with PET-MAD, 6 runs (92 atoms): 1,132 to 1,307 s each on 4 vCPUs (Intel Xeon).", "r²SCAN relaxation of the glass in our DFT code, 6 runs (92 atoms): 484 to 1,802 s each on 16 vCPUs (Intel Xeon).", "levels of the glass in our DFT code, once with HSE06 and twice with dielectric-dependent PBE0, 6 runs (92 atoms): 371 to 509 s each on 16 vCPUs (Intel Xeon).", "melt and quench of the insulator on the channel with PET-MAD, 10 runs (196 atoms): 357 to 986 s each on 16 vCPUs (AMD EPYC, Intel Xeon).", "r²SCAN relaxation of the stack in our DFT code, 10 runs (196 atoms): 131 to 305 s each on 16 vCPUs (Intel Xeon)."]}